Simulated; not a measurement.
{"formula": "Rb3K5Br8", "space_group": "R-3m", "property": "Bader charges", "method": {"name": "r²SCAN+rVV10, with Bader's analysis of the density", "program": "our DFT code", "known_error": "In our tests on over 100 crystals, our DFT code's and VASP's mean charges of an element differed by 0.01 e in the median, and by about 0.3 e at most, in perchlorates, where our DFT code's match a calculation with all the electrons."}, "notes": ["A Bader charge is not an oxidation state: in a salt it's usually smaller, and in an alloy it also counts how the atoms share the space.", "Our own script averages the atoms' charges, and gives any maximum of the density on a bond between two like atoms of a non-metal or metalloid to those atoms.", "The remaining notes are on the crystal's structure and ground state.", "The gap of a halide in r²SCAN+rVV10 is typically 25 to 35% too narrow, by our tests."], "structure": {"cell": {"a": 9.409, "c": 23.094}, "sites": [["Rb", "9d", 0.5, 0, 0.5], ["K", "3a", 0, 0, 0], ["K", "3b", 0, 0, 0.5], ["K", "9e", 0.5, 0, 0], ["Br", "6c", 0, 0, 0.2544], ["Br", "18h", 0.1638, 0.8362, 0.5862]], "relaxed_in": "r²SCAN+rVV10", "starting_structure": "a calculated one from the Alexandria database"}, "values": {"mean_charges_e": {"Rb": 0.83, "K": 0.84, "Br": -0.84}, "mean_basin_volumes_Å3": {"Rb": 29.0, "K": 22.4, "Br": 48.5}}, "ground_state": {"method": "r²SCAN+rVV10", "program": "our DFT code", "energy_above_hull_meV_per_atom": 4, "magnetic_order": "none"}, "run_times": {"this_property": ["Our DFT code, r²SCAN+rVV10 single point with Bader charges (16 atoms, 4×4×4 k-mesh): 54 s on 4 vCPUs (Intel Xeon)."]}}